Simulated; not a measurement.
{"film": "amorphous Ga–Zn oxide (Ga:Zn = 1:2)", "defect": "one H in an oxygen vacancy", "method": "Plane-wave PAW DFT in VASP 6.6.1, with the potentials In_d, Ga_d_GW, Zn, O and H, at 450 eV, in a periodic amorphous cell of about 72 metal atoms, made self-consistent at the one k-point (¼, ¼, ¼). Each run begins with a rough one in PBEsol, which in a charged cell gives a BRMIX warning, as it starts from neutral atoms. Every run is a single point at a structure that r²SCAN relaxed in our DFT code, in a cell that a learned potential had quenched. A defect's structure is a minimum from a search about one site. It needn't be the lowest there, nor its charge the stable one. The cell has one defect for about 100 O, and a uniform background cancels any charge. Its O are matched to the perfect film's by the least movement, which also names any vacant site, and a distance from the defect is from the nearest of that site and its H. r²SCAN and LAK are meta-GGAs, and HSE06 is a screened hybrid. A shift is a core electron's binding energy, as XPS sees it, less its element's mean in the perfect cell. An initial-state shift has no hole, and is that of the depth of r²SCAN's 1s level, for the metals too. A shift with the hole comes from the cost in total energy of taking an electron from one atom's O 1s, In 3d, Ga 2p or Zn 2p shell and out of the cell, while the valence electrons relax, without spin, and the atoms and the other core electrons are held. That cost less the 1s level's depth is set against its mean over eight O, or two atoms of that metal, drawn at random from the perfect cell, and the difference is added to the initial-state shift. A defect's cell is aligned with the perfect one on the levels of the half of the atoms that lie furthest from the defect. The atoms described are any hydroxyl's O, the nearest metal to any H on metal and, where electrons are trapped, the nearby metal or pair of metals whose spheres gain most s electrons in r²SCAN. Beside an H, those must also match the metals that hold the electrons in our DFT code. If that leaves no O or no metal, the most changed one is added, which is that within 4 Å whose 1s level the defect moves most, up or down. In, Ga and Zn count as bonded to O within 2.65, 2.35 and 2.5 Å, and to H within 2.45, 2.2 and 2.25, and H to O within 1.3.", "film's_making": "The film is modelled by 7 cubic, periodic and stoichiometric cells of 156 atoms, with no surface and no hydrogen of their own. A learned potential cooled each from a melt, at 30 K/ps from 1,900 to 700 K, at no pressure. Most compositions were cooled more slowly, but those like this one then tend to crystallise. 1 more of this film's cells was dropped for beginning to crystallise. r²SCAN relaxed the cells to zero pressure, though a cube keeps a shear stress of about 1 GPa, and aged them: it put a vacancy (neutral, and +2) or a proton at each O, or a hydride beside each metal atom, relaxed, undid that and relaxed again, and kept any form that was over 0.04 eV lower with no O–O or metal–metal bond. A wider search can still find lower ones. A sputtered or ALD film isn't made so, and its structure may differ.", "known_errors": "An initial-state shift can have the wrong sign beside a defect: in our first 450 or so defects, r²SCAN's hole added 0.4 to 1.0 eV at a hydroxyl, and took 0.3 to 1.0 eV from a metal with trapped electrons, 0.2 ± 0.1 from a hydride's metal and 0.1 ± 0.2 from an O beside a vacancy. Beside a charged defect that was alone, with no free carriers, the shifts would be roughly 0.2 eV higher for each positive charge and lower for each negative one, which can be 100% of them, and that isn't added. The few drawn atoms leave the zero of the shifts with a hole unsure by about 0.04 eV, or 8% of a shift of 0.5 eV. In five defects' cells, a cutoff of 600 eV or four k-points moved r²SCAN's shifts by at most 0.01 eV, or 2% of their mean size. Between gases, such shifts were within about 5% of those of PySCF with all electrons, though each metal had only two or three gases. No larger cell was tried, and no second code has repeated a film.", "lab_check": "Against hydroxyls' measured O 1s shifts in eight crystalline hydroxides and oxyhydroxides, r²SCAN's were 14% (0.16 eV) off on average, mostly too small, which passes our bar of 25%. LAK's and HSE06's were 12% off. In amorphous InGaZnO₄, ZnGa₂O₄ and ZnAl₂O₄, seven separations of O 1s from a metal's line, less the same in that metal's own oxide, were 92% (0.23 eV) off in r²SCAN, which misses that bar, though the sources themselves scatter by 0.1 to 0.3 eV. The shifts of metal–metal bonds in GaSe and InSe had the right sign and were 33% too small, but are too few for a test. No shift at a vacancy or a hydride was checked.", "series": "XPS shifts: single H atoms in oxygen vacancies in amorphous Ga–Zn oxide (Ga:Zn = 1:2)", "cell": {"name": "cell 4, site 120", "atoms_with_no_defect": "Ga24 Zn48 O84", "side_Å": 12.56, "film's_density_g/cm³": 5.14}, "charge": "+1", "hydrogen_is": "H on metal", "metals_about_the_vacant_site_in_the_perfect_film": "Zn4", "atoms_within_4_Å_of_the_defect_or_described_below,_by_their_numbers_in_this_cell,_xyz_in_Å": "the vacant site: 0.03 -0.08 -0.29; H 155: 0.00 0.00 0.00; Zn 39: -0.94 -1.32 0.38; Zn 44: 0.33 1.38 1.06; Zn 29: 2.08 -0.92 -0.37; O 92: 2.15 -0.04 1.34; Zn 26: -0.26 -1.46 -2.54; O 78: -1.70 2.04 0.32; O 136: 1.38 -2.02 -1.78; O 106: -1.50 -2.27 -1.16; Zn 63: 1.06 -1.56 2.42; O 150: -2.86 -0.85 0.78; O 79: -0.82 -2.04 2.19; O 130: 1.65 2.70 0.45; Zn 64: -2.01 2.01 -1.71; O 148: -0.27 2.44 -2.46; O 114: 0.27 1.53 2.97; Ga 12: -3.20 0.97 0.64; O 147: 1.81 -2.72 1.05; O 96: 3.24 0.31 -1.46; O 103: -1.35 -0.26 -3.46; O 141: -3.51 0.78 -1.35; Zn 59: 1.02 3.40 -1.49; Zn 55: -2.53 -1.11 2.69; Zn 45: 3.33 2.02 -0.32", "atoms": [{"line": "O 1s of atom 92", "is": "the most changed O within 4 Å", "neighbours_(and_how_many_O_each_metal_has)": "Ga at 1.84 Å (4 O), Zn at 1.92 Å (4 O), Zn at 2.15 Å (4 O), Zn at 2.32 Å (4 O)", "from_the_defect_Å": 2.53, "in_the_perfect_film": "Ga at 1.81 Å (4 O), Zn at 2.00 Å (5 O), Zn at 2.10 Å (4 O)", "moved_from_there_Å": 0.11, "initial-state_shift_in_r²SCAN_eV": 0.02, "of_which_the_change_from_the_perfect_film_eV": 0.32, "shift_with_the_hole_eV": {"r²SCAN": -0.15, "LAK": -0.17, "HSE06": -0.13}}, {"line": "Zn 2p of atom 39", "is": "the nearest metal to an H on metal", "neighbours": "O at 1.90, 1.95 and 2.02 Å; H at 1.66 Å; nearest metal Zn at 2.81 Å", "from_the_defect_Å": 1.66, "in_the_perfect_film": "O at 1.90, 1.91, 1.96 and 2.04 Å; nearest metal Zn at 2.71 Å", "moved_from_there_Å": 0.26, "initial-state_shift_in_r²SCAN_eV": 0.74, "of_which_the_change_from_the_perfect_film_eV": 0.71, "shift_with_the_hole_eV": {"r²SCAN": 0.35, "LAK": 0.32, "HSE06": 0.35}}], "other_atoms_within_4_Å": {"columns": "the atom (and its neighbours), its distance from the defect in Å, its initial-state shift in r²SCAN, and the change in that from the perfect film, in eV", "rows": ["Zn 44 (4 O and 1 H, was 4 O) 1.78 0.47 0.69", "Zn 29 (4 O, was 5 O) 2.22 0.36 0.60", "Zn 26 (3 O, was 4 O) 2.66 0.84 0.65", "O 78 (GaZn3) 2.68 0.45 0.01", "O 136 (GaZn2, was GaZn3) 2.80 0.16 0.12", "O 106 (GaZn3) 2.81 0.00 0.03", "Zn 63 (4 O) 3.07 0.02 -0.05", "O 150 (GaZn3) 3.08 0.22 0.06", "O 79 (Zn4) 3.11 0.21 -0.01", "O 130 (GaZn3) 3.19 0.27 0.08", "Zn 64 (4 O) 3.25 -0.11 0.05", "O 148 (Zn4) 3.34 -0.06 0.06", "O 114 (GaZn2) 3.35 -0.11 0.04", "Ga 12 (5 O) 3.40 0.16 -0.02", "O 147 (Zn4) 3.44 -0.04 -0.14", "O 96 (GaZn3) 3.44 0.26 -0.05", "O 103 (GaZn2) 3.46 0.23 0.02", "O 141 (Ga2Zn2) 3.79 0.10 0.01", "Zn 59 (4 O) 3.81 0.05 0.04", "Zn 55 (4 O) 3.86 0.21 -0.01", "Zn 45 (4 O) 3.91 0.06 -0.03"]}, "initial-state_shifts_in_r²SCAN_of_the_cell's_83_O": {"mean_change_from_the_perfect_film_of_the_13_within_4_Å_eV": 0.04, "greatest_eV": {"here": 0.74, "at_the_same_sites_in_the_perfect_film": 0.81}, "number_over_+0.8_eV": {"here": 0, "at_the_same_sites_in_the_perfect_film": 1}}, "rough_addition_to_the_shifts_beside_the_defect_if_it_were_alone,_with_no_background_or_free_carriers,_as_a_point_charge_in_the_film's_calculated_static_permittivity_eV": 0.25, "mean_seconds_for_one_hole_on_16_vCPUs,_with_the_last_two_starting_from_r²SCAN's_orbitals": {"the start in PBEsol": 295, "r²SCAN": 291, "LAK": 316, "HSE06": 2398}, "run_times": ["r²SCAN ground state, with core levels and field gradients, in VASP, 2 runs (156 atoms): 517 to 521 s each on 16 vCPUs (AMD EPYC, Intel Xeon).", "single points with a core hole in r²SCAN, then LAK, then HSE06, in VASP, 2 runs (156 atoms): 3,154 to 3,447 s each on 16 vCPUs (AMD EPYC, Intel Xeon).", "LAK ground state, with core levels and field gradients, in VASP (156 atoms): 526 s on 16 vCPUs (AMD EPYC).", "HSE06 ground state, with core levels and field gradients, in VASP (156 atoms): 2,618 s on 16 vCPUs (AMD EPYC)."]}